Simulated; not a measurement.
{"formula": "Al3BN4", "space_group": "Cm", "property": "phonon-limited carrier mobility", "of": {"carriers": "electrons"}, "method": {"name": "An attempt at the iterated Boltzmann equation with all phonons and electron–phonon matrix elements in PBEsol at the structure given, dipoles and quadrupoles included, on bands that our own script fitted to HSE06's, without spin–orbit coupling", "program": "ABINIT 10.8.3, and our DFT code for HSE06's bands", "known_error": "In our tests it found imaginary phonons in several crystals that exist at 300 K, among them halides of silver and thallium, and cubic perovskites."}, "notes": ["The mobility is the ordered model's. Order can split the bands' edges, and scattering by disorder is left out, so the disordered alloy's may be several times lower.", "The remaining notes are on the crystal's structure and ground state.", "The gap in r²SCAN is typically 20 to 30% too narrow, by our tests."], "caution": "Some of these results are doubtful; see the notes after them.", "structure": {"cell": {"a": 10.835, "b": 2.993, "c": 5.17, "beta": 117.64}, "sites": [["Al", "2a", 0, 0, 0], ["Al", "2a", 0.2391, 0, 0.5791], ["Al", "2a", 0.4838, 0, 0.4781], ["B", "2a", 0.7332, 0, 0.0493], ["N", "2a", 0.0495, 0, 0.3857], ["N", "2a", 0.2869, 0, 0.2625], ["N", "2a", 0.5668, 0, 0.8904], ["N", "2a", 0.7998, 0, 0.8281]], "relaxed_in": "r²SCAN", "starting_structure": "an ordered model of a disordered alloy, made by putting other elements into a structure from the Materials Project or the Crystallography Open Database and relaxing it with the learned potential PET-OMat"}, "values": {"drift_mobility_300K_cm2_per_V_s": null}, "ground_state": {"method": "r²SCAN", "program": "our DFT code", "energy_above_hull_meV_per_atom": 259, "magnetic_order": "none"}, "notes_on_the_results": {"notes": ["No value is given, since the crystal has imaginary phonons in PBEsol at this structure, which wasn't relaxed in PBEsol. The crystal may distort, or be held by its atoms' own motion, or PBEsol may be wrong at this structure.", "The run's numbers follow all the same, and may be far off. Its mobility at 300 K came out at 40 cm²/(V s) as a mean over directions, with principal values of 22, 34 and 64. The imaginary phonons, which reach about 17i meV, are left out of the scattering. Real phonons near zero energy scatter too strongly, since nothing here stiffens them as the atoms' own motion would at 300 K.", "The electrons lie in one valley at Γ. The band's next minimum is 0.15 eV further from the gap, in two valleys near k = (0, 0.39, 0.5) in the cell's reciprocal vectors.", "Averaged over the electrons at 300 K, their conductivity mass is 0.50 mₑ as a mean over directions and their density-of-states mass 0.57 mₑ. The mobility and that conductivity mass imply that they lose their momentum every 11 fs.", "With PBEsol's gap widened by 1.35 eV to HSE06's, the electronic permittivity is 4.3 as a mean over directions. The highest phonon has 127 meV.", "With a third as many wavevectors for the carriers, the mobility is 159% higher, so the value isn't converged."]}, "run_times": {"this_property": ["ABINIT, PBEsol search for band valleys with its ground state (8 atoms): 6.0 min on 32 vCPUs (AMD EPYC).", "ABINIT, PBEsol DFPT electron–phonon coupling with its ground state and iterative Boltzmann mobilities, completed despite an imaginary phonon (8 atoms, 108-point q-mesh, k-meshes up to 38×38×26 near the band edge): 5.0 h on 60 vCPUs (Intel Xeon)."]}}